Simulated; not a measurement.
{"formula": "HfZr2Pt2", "space_group": "P4/mbm", "property": "electric field gradients and quadrupole couplings", "method": {"name": "r²SCAN", "program": "dft", "known_error": "These runs use's own PAW data, which differ from the ground state's."}, "notes": ["The gradients are for atoms at rest. Vzz is the tensor's principal value of largest size. A coupling is the size of eQVzz/h, for the isotope's tabulated quadrupole moment Q (Stone, IAEA, INDC(NDS)-0833, 2021).", "Spin–orbit coupling is left out, which can move the gradients at and beside Hf and Pt. In our tests it moved some heavy elements' by next to nothing, and Bi's in Bi₂Se₃ by over half.", "We haven't compared a gradient at Pt with measurement, so the known error doesn't cover it."], "caution": "Some of these results are doubtful; see the notes after them.", "values": {"sites": {"Hf": {"Vzz_1e21_V_per_m2": 16.6, "asymmetry": 0.0, "isotope": "177Hf", "quadrupole_coupling_size_MHz": 1353, "highest_NQR_line_MHz": 290}, "Zr": {"Vzz_1e21_V_per_m2": 5.16, "asymmetry": 0.84, "isotope": "91Zr", "quadrupole_coupling_size_MHz": 21.9, "highest_NQR_line_MHz": 5.96}, "Pt": {"Vzz_1e21_V_per_m2": 39.9, "asymmetry": 0.11, "Vzz_axis": "along c"}}}, "structure": {"cell": {"a": 7.555, "c": 3.459}, "sites": [["Hf", "2a", 0, 0, 0], ["Zr", "4h", 0.1694, 0.6694, 0.5], ["Pt", "4g", 0.3686, 0.8686, 0]], "relaxed_in": "r²SCAN", "starting_structure": "a calculated one from the Open Quantum Materials Database"}, "ground_state": {"method": "r²SCAN", "program": "dft", "energy_above_hull_meV_per_atom": 69, "magnetic_order": "none"}, "notes_on_the_results": {"notes": ["By Löwdin's projections in the DFT code, Pt's d orbitals hold 8.88 electrons, and dxy + dx²−y² − (dxz + dyz)/2 − dz² is −0.07, with z along the axis of Vzz. These counts move charge from anions to cations, so they compare only between sites with like neighbours, and to about 0.03 electron. A positive imbalance makes Vzz more positive, but uneven p orbitals, which aren't counted, often outweigh it.", "The gradient at Pt is what is left of large parts that cancel.", "At Hf and Zr, a coarser mesh of k-points may change the gradient by up to a quarter, or by 0.04 × 10²¹ V/m² where it is small.", "Where the asymmetry is near 1, Vzz's sign and axis say little."]}, "run_times": {"this_property": ["r²SCAN single point with electric field gradients (10 atoms, 2,106 k-points): 1.9 min on 4 vCPUs (Intel Xeon).", "r²SCAN single point with electric field gradients on a coarser k-mesh as a check (10 atoms, 980 k-points): 1.7 min on 4 vCPUs (Intel Xeon).", "r²SCAN single point (10 atoms, 448 k-points): 39 s on 4 vCPUs (Intel Xeon).", "Together these used 17 vCPU-minutes."]}}